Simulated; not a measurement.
{"material": "amorphous SiO₂/largely crystalline HfO₂ with an oxide layer of 75% Po and 25% Ga", "family": "dipole layers between amorphous silica and largely crystalline hafnia", "design": {"dopant": "Po", "codopant": "Ga", "share": 25}, "added_cations_1e14_per_cm2": {"Ga": 1.81, "Po": 5.44}, "method": "Learned potentials made this structure. NEP89 quenched the two films, and PET-MAD relaxed them, and then, with every mass set to 25 u, melted the middle of the stack at 5000 K, held it at 3200 K for 4.5 ps, cooled it to 1400 K in 9 ps and then to 100 K, and relaxed it. r²SCAN at 500 eV (PAW, Γ point, dipole correction) then relaxed it for up to 12 steps, towards 0.12 eV/Å. Atoms tagged 0 stayed where the potentials put them, and those tagged 2 moved as one body. The undoped stacks' and crystalline oxides' values were calculated beforehand in the DFT code, with the same PAW files. A threshold shift is the vacuum step of a blank, which is the same stack with a layer of HfO₂, less this stack's.", "check_against_measurements": "This method missed its check: for six elements, differences between mean shifts were 0.32 V off, where 0.25 was allowed and predicting no change gives 0.44. That supports a large change's direction, and not its size. The other quantities are unchecked. No measured shift was compared for Ga. No measured shift was compared for Po.", "limits": "There is no silicon channel, gate metal or fixed charge, and the layer was put at the interface by hand. The potentials have no explicit long-range electrostatics. PET-MAD's energies favour large dipoles more than r²SCAN's do, so it probably exaggerates differences between layers. The slab's free faces can set its gap. The melt's height is fixed by an assumed volume for each oxide, which the added thickness mostly repeats.", "note": "This is one small glass. Its step scatters from glass to glass by 0.6 to 1.2 V, depending on the layer, so only the mean of many is a prediction. A state's shares are as the DFT code divides it among the atoms, and another division would give other shares.", "zero_of_the_shifts": "The blank only adds HfO₂ to HfO₂, which should shift nothing, yet its vacuum step lies 0.26 ± 0.05 V from that of the stack with no layer, for an unknown cause. So the zero of these shifts is unsure by about that much, and those from the blank were mostly more negative than the measured ones.", "threshold_shift_of_all_cells_V": {"mean": -0.705, "standard_error": 0.066, "cells": 123, "mean_from_the_stack_with_no_layer": -0.446}, "r2SCAN": {"vacuum_step_hafnia_less_silica_eV": -1.075, "slab_gap_eV": 2.711, "highest_filled_state_shares": {"O": 0.94, "Si": 0.01, "Hf": 0.04, "Ga": 0.0, "Po": 0.01}, "lowest_empty_state_shares": {"O": 0.48, "Si": 0.02, "Hf": 0.03, "Ga": 0.01, "Po": 0.47}, "threshold_shift_V": -0.469, "largest_force_left_eV_per_angstrom": 0.076, "dopants": {"Ga": {"effective_coordination_number": 3.96, "oxygen_bond_angstrom": 1.84, "share_of_its_oxygens_on_Si": 0.12, "share_of_its_oxygens_on_Hf": 0.88}, "Po": {"effective_coordination_number": 4.15, "oxygen_bond_angstrom": 2.15, "share_of_its_oxygens_on_Si": 0.48, "share_of_its_oxygens_on_Hf": 0.56}}, "Si_O_Si_bridges": 39, "oxygens_on_one_Si": 18, "O_O_bonds": 0}, "structure_from_the_learned_potentials": {"cell_angstrom": [10.5, 10.5, 29.0], "elements": "O Si Si Si O O O Si O O O O O O O Si O O Si Si O O Si O O Si O O Si O Si O Si O Si O O O Si O O O O O Si Si O O O Si O O O O Si O O Si O O O O O Si O Si O Si Si Si O O O O O Hf O Hf O O Hf Hf Hf Hf Hf O O O Hf O O O O Hf O Hf O O O O O O O O O O O O O Hf O Hf Hf O Hf Hf O O O O Hf Hf O O O Hf O O Hf O Hf Hf Hf O O O Hf O O O O Hf O O O O O O O O O Ga Po O Po O Po Po Po O Po O Ga O O O O", "tags": "11101010011010101100010010001110100001111110111101101010100001010011101011112111111121212122222122121222122212212221111121112221112222112212212111111111111111111111111", "positions_angstrom": [[4.63, 6.371, 10.266], [7.044, 9.687, 10.235], [1.747, 4.88, 11.069], [6.634, 8.382, 7.322], [5.064, 3.856, 10.7], [3.826, 2.789, 8.637], [6.861, 9.811, 14.061], [9.465, 2.589, 8.09], [0.504, 2.255, 7.626], [6.976, 5.748, 11.11], [1.344, 5.951, 9.916], [0.215, 10.23, 7.583], [5.244, 6.889, 12.699], [9.564, 5.928, 5.902], [5.832, 0.197, 10.543], [0.152, 10.073, 5.948], [10.331, 1.386, 11.899], [9.931, 2.773, 14.141], [8.408, 1.641, 5.653], [4.251, 2.934, 7.097], [5.741, 6.997, 7.324], [3.342, 9.782, 10.395], [5.97, 5.375, 7.245], [7.142, 5.053, 6.181], [10.141, 5.68, 14.32], [5.689, 0.572, 5.915], [8.088, 7.968, 6.779], [10.138, 7.206, 8.213], [9.01, 1.456, 11.016], [2.935, 5.42, 12.055], [5.786, 5.177, 10.137], [8.391, 1.663, 7.288], [3.796, 2.954, 10.23], [6.766, 9.087, 8.764], [2.854, 0.858, 5.961], [1.548, 0.157, 5.289], [4.211, 0.313, 5.245], [1.237, 0.635, 9.789], [0.186, 7.105, 9.773], [3.329, 4.577, 15.088], [7.744, 7.008, 13.346], [4.785, 9.387, 15.338], [2.325, 3.569, 10.392], [4.683, 4.481, 6.798], [1.724, 9.809, 10.618], [7.105, 4.387, 15.753], [6.938, 8.431, 11.248], [9.241, 2.378, 9.679], [3.076, 2.492, 6.036], [5.337, 10.438, 14.194], [9.642, 6.767, 11.001], [6.43, 4.784, 8.681], [0.922, 8.532, 10.054], [9.149, 4.119, 7.693], [6.738, 7.082, 12.055], [2.651, 0.53, 7.571], [5.715, 3.721, 16.111], [9.586, 7.378, 6.679], [9.504, 0.503, 5.254], [8.792, 3.213, 5.254], [6.974, 1.133, 5.064], [3.821, 1.678, 11.188], [6.045, 9.573, 6.409], [4.394, 0.176, 11.253], [5.433, 1.809, 6.952], [8.686, 4.574, 6.199], [8.423, 0.009, 10.461], [3.228, 5.991, 15.817], [3.933, 6.653, 11.749], [1.196, 0.878, 8.205], [1.422, 9.958, 12.232], [10.424, 8.464, 5.782], [8.467, 2.877, 20.221], [1.46, 10.311, 19.874], [1.453, 2.532, 20.287], [8.45, 6.746, 18.184], [10.163, 1.243, 22.121], [3.194, 3.561, 19.655], [10.205, 2.825, 18.113], [4.684, 4.914, 19.55], [3.893, 2.736, 15.715], [0.853, 1.085, 13.61], [10.067, 9.283, 19.757], [6.568, 9.266, 19.781], [6.663, 5.022, 23.509], [3.229, 0.914, 16.528], [4.914, 8.974, 23.874], [4.859, 2.528, 20.35], [4.914, 7.606, 22.403], [5.248, 1.485, 14.617], [3.158, 3.772, 21.923], [6.662, 6.49, 22.115], [10.166, 3.771, 21.926], [10.162, 5.02, 23.512], [3.161, 1.242, 22.118], [8.447, 1.677, 18.203], [4.91, 3.725, 23.874], [1.415, 8.971, 23.875], [6.693, 2.466, 18.346], [10.162, 6.49, 22.119], [1.881, 9.734, 14.692], [1.415, 3.724, 23.886], [1.412, 0.913, 23.936], [8.412, 0.917, 23.935], [7.004, 5.488, 18.897], [8.409, 6.169, 23.933], [6.67, 3.769, 21.926], [4.914, 0.915, 23.928], [7.374, 5.943, 16.2], [4.913, 2.356, 22.402], [6.67, 9.019, 21.92], [10.342, 3.863, 19.848], [1.412, 7.605, 22.4], [1.412, 6.167, 23.933], [8.413, 7.608, 22.401], [1.126, 6.573, 18.534], [2.24, 2.161, 14.455], [8.386, 7.97, 20.202], [7.98, 0.807, 16.483], [1.247, 7.832, 20.275], [10.163, 10.268, 23.506], [3.158, 8.955, 19.74], [2.958, 7.278, 14.796], [10.133, 8.028, 18.251], [3.164, 6.491, 22.119], [6.665, 10.271, 23.505], [10.165, 9.02, 21.919], [3.188, 3.095, 17.734], [6.464, 3.716, 19.786], [5.052, 7.751, 20.306], [1.412, 2.358, 22.41], [8.415, 2.36, 22.407], [3.162, 10.267, 23.505], [8.418, 3.725, 23.884], [9.953, 5.84, 17.074], [9.71, 5.69, 19.461], [3.162, 5.02, 23.51], [6.666, 1.242, 22.115], [4.799, 10.09, 19.411], [4.914, 6.168, 23.936], [8.416, 8.974, 23.876], [5.125, 6.567, 18.542], [3.162, 9.019, 21.918], [7.425, 4.075, 14.126], [1.644, 4.936, 19.542], [10.227, 0.071, 17.752], [8.446, 3.581, 16.366], [6.638, 8.013, 18.155], [3.162, 7.215, 18.715], [9.859, 0.154, 14.569], [0.521, 4.399, 11.981], [3.156, 9.634, 16.064], [1.555, 8.096, 13.514], [4.581, 6.445, 16.604], [8.022, 1.962, 14.144], [8.536, 8.324, 16.134], [10.47, 4.275, 15.921], [6.801, 7.873, 15.167], [1.679, 0.968, 18.069], [4.528, 10.201, 12.789], [9.244, 5.18, 12.558], [7.9, 2.15, 12.03], [9.25, 10.037, 16.175], [1.905, 5.914, 16.758], [8.252, 0.001, 19.469], [2.37, 9.421, 17.731], [2.97, 7.92, 12.023]]}, "structure_after_r2SCAN": {"cell_angstrom": [10.5, 10.5, 29.0], "elements": "O Si Si Si O O O Si O O O O O O O Si O O Si Si O O Si O O Si O O Si O Si O Si O Si O O O Si O O O O O Si Si O O O Si O O O O Si O O Si O O O O O Si O Si O Si Si Si O O O O O Hf O Hf O O Hf Hf Hf Hf Hf O O O Hf O O O O Hf O Hf O O O O O O O O O O O O O Hf O Hf Hf O Hf Hf O O O O Hf Hf O O O Hf O O Hf O Hf Hf Hf O O O Hf O O O O Hf O O O O O O O O O Ga Po O Po O Po Po Po O Po O Ga O O O O", "tags": "11101010011010101100010010001110100001111110111101101010100001010011101011112111111121212122222122121222122212212221111121112221112222112212212111111111111111111111111", "positions_angstrom": [[4.529, 6.35, 10.202], [7.002, 9.738, 10.207], [1.676, 4.864, 11.025], [6.634, 8.382, 7.322], [5.036, 3.872, 10.705], [3.826, 2.789, 8.637], [6.79, 9.919, 13.96], [9.465, 2.589, 8.09], [0.504, 2.255, 7.626], [6.895, 5.831, 11.06], [1.309, 5.961, 9.884], [0.215, 10.23, 7.583], [5.107, 6.946, 12.621], [9.564, 5.928, 5.902], [5.804, 0.281, 10.455], [0.152, 10.073, 5.948], [10.279, 1.434, 11.828], [9.842, 2.789, 14.125], [8.408, 1.641, 5.653], [4.251, 2.934, 7.097], [5.741, 6.997, 7.324], [3.341, 9.806, 10.295], [5.97, 5.375, 7.245], [7.142, 5.053, 6.181], [10.131, 5.788, 14.094], [5.689, 0.572, 5.915], [8.088, 7.968, 6.779], [10.138, 7.206, 8.213], [8.949, 1.482, 10.971], [2.836, 5.423, 12.03], [5.722, 5.195, 10.107], [8.391, 1.663, 7.288], [3.768, 2.975, 10.22], [6.766, 9.087, 8.764], [2.854, 0.858, 5.961], [1.548, 0.157, 5.289], [4.211, 0.313, 5.245], [1.235, 0.674, 9.783], [0.193, 7.143, 9.748], [3.198, 4.662, 14.886], [7.611, 7.071, 13.286], [4.688, 9.489, 15.225], [2.293, 3.579, 10.343], [4.683, 4.481, 6.798], [1.733, 9.828, 10.559], [7.013, 4.505, 15.546], [6.821, 8.509, 11.238], [9.199, 2.416, 9.661], [3.076, 2.492, 6.036], [5.264, 10.512, 14.069], [9.66, 6.861, 11.011], [6.43, 4.784, 8.681], [0.914, 8.572, 9.988], [9.149, 4.119, 7.693], [6.61, 7.148, 12.014], [2.651, 0.53, 7.571], [5.609, 3.856, 15.875], [9.586, 7.378, 6.679], [9.504, 0.503, 5.254], [8.792, 3.213, 5.254], [6.974, 1.133, 5.064], [3.772, 1.699, 11.178], [6.045, 9.573, 6.409], [4.366, 0.209, 11.164], [5.433, 1.809, 6.952], [8.686, 4.574, 6.199], [8.397, 0.021, 10.434], [3.122, 6.096, 15.574], [3.802, 6.669, 11.67], [1.196, 0.878, 8.205], [1.406, 10.015, 12.158], [10.424, 8.464, 5.782], [8.356, 3.034, 19.908], [1.342, 10.511, 19.667], [1.326, 2.684, 19.984], [8.334, 6.907, 17.956], [10.026, 1.398, 21.84], [3.069, 3.758, 19.414], [10.15, 2.999, 17.824], [4.566, 5.083, 19.297], [3.796, 2.843, 15.531], [0.759, 1.138, 13.529], [9.945, 9.452, 19.506], [6.428, 9.435, 19.507], [6.526, 5.177, 23.228], [3.216, 1.06, 16.459], [4.777, 9.129, 23.593], [4.72, 2.692, 20.064], [4.777, 7.761, 22.122], [5.158, 1.573, 14.423], [3.022, 3.927, 21.642], [6.526, 6.645, 21.834], [10.029, 3.926, 21.645], [10.025, 5.176, 23.231], [3.024, 1.398, 21.837], [8.328, 1.864, 17.956], [4.773, 3.88, 23.593], [1.278, 9.126, 23.594], [6.559, 2.602, 18.083], [10.025, 6.646, 21.838], [1.759, 9.806, 14.606], [1.278, 3.879, 23.605], [1.275, 1.068, 23.655], [8.276, 1.072, 23.654], [6.878, 5.641, 18.633], [8.272, 6.324, 23.652], [6.533, 3.924, 21.645], [4.777, 1.07, 23.647], [7.26, 6.068, 15.969], [4.776, 2.511, 22.121], [6.533, 9.174, 21.639], [10.221, 4.048, 19.588], [1.275, 7.76, 22.12], [1.275, 6.322, 23.652], [8.276, 7.763, 22.12], [1.016, 6.758, 18.268], [2.147, 2.226, 14.35], [8.245, 8.134, 19.901], [7.881, 0.927, 16.252], [1.121, 8.009, 19.995], [10.026, 10.423, 23.225], [3.034, 9.11, 19.485], [2.895, 7.349, 14.514], [10.024, 8.21, 17.991], [3.028, 6.646, 21.838], [6.528, 10.426, 23.224], [10.028, 9.175, 21.638], [3.0, 3.278, 17.497], [6.328, 3.869, 19.515], [4.935, 7.916, 20.021], [1.275, 2.513, 22.129], [8.278, 2.515, 22.127], [3.025, 10.422, 23.224], [8.281, 3.88, 23.604], [9.836, 5.974, 16.85], [9.588, 5.864, 19.226], [3.025, 5.175, 23.229], [6.529, 1.397, 21.834], [4.662, 10.262, 19.158], [4.778, 6.323, 23.655], [8.279, 9.129, 23.595], [5.005, 6.722, 18.286], [3.025, 9.174, 21.637], [7.38, 4.159, 13.945], [1.51, 5.115, 19.28], [10.104, 0.266, 17.561], [8.332, 3.715, 16.219], [6.497, 8.18, 17.844], [3.051, 7.364, 18.459], [9.738, 0.161, 14.392], [0.394, 4.364, 11.844], [3.067, 9.819, 15.939], [1.448, 8.192, 13.394], [4.48, 6.551, 16.349], [7.912, 2.032, 14.054], [8.439, 8.421, 15.977], [10.378, 4.399, 15.761], [6.684, 7.985, 15.078], [1.555, 1.161, 17.91], [4.471, 10.178, 12.68], [9.178, 5.254, 12.405], [7.834, 2.182, 11.949], [9.156, 10.123, 16.024], [1.783, 6.079, 16.492], [8.11, 0.17, 19.212], [2.205, 9.556, 17.541], [2.797, 7.916, 11.859]]}, "run_times": ["melt and quench of 2 cells with the learned potential PET-MAD, 64 runs (167 atoms): 2,151 to 11,276 s each on 4 vCPUs (AMD EPYC, Intel Xeon).", "r²SCAN relaxation, 127 runs (167 atoms): 520 to 3,984 s each on 16 vCPUs (AMD EPYC, Intel Xeon).", "HSE06 single point, 4 runs (167 atoms): 663 to 1,108 s each on 16 vCPUs (AMD EPYC, Intel Xeon)."]}